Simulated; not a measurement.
{"material": "P-6m2 WN(10-10) on I4₁/amd MoB(001)", "family": "joints between two conductors", "design": {"substrate": "MoB", "film": "WN", "fit": 1}, "method": "One abrupt interface between two stoichiometric slabs in vacuum, at 0 K, with the film strained to the substrate. Indices are on the axes of each space group's standard setting. Each crystal was relaxed beforehand in r²SCAN+rVV10 in VASP. The learned potential PET-MAD ranked its faces and endings, and with D3 chose the arrangement, and but for magnetic metals and some other magnets set the film's thinning and inner displacements and each slab's far face, which DFT holds as they are. r²SCAN+rVV10 in our DFT code (PAW, 480 eV, dipole correction) relaxed up to 6 Å on each side of the interface, and the same atoms of each slab alone, for up to three pairs of endings. The values are those of the pair with the highest work of separation less the cost of its two cuts, which is the potential's less what the bare slabs gain in DFT.", "check_against_measurements": {"summary": "The works were compared with published values for 30 pairs. The 6 pairs of solid elements, whose values rest on estimated surface energies, were 0.27 J/m² off (root mean square), but the 24 of a metal on a carbide, nitride or boride, mostly measured as liquid drops and then raised by 28% (the median by which the solid metals' calculated surface energies exceed their liquids' measured surface tensions), were 1.3 J/m² too high on average, and their differences hardly beat predicting none (1.15 against 1.26 J/m²). The work functions of 41 faces, nearly all of elements, were 0.31 eV off, and 0.11 eV too low on average. Works between other compounds, and the distance, are unchecked. About a fifth of the library was added after this comparison: most of its magnets, ordered alloys and semimetals, every crystal of over 24 atoms, and those with Pr, Nd or a noble gas.", "properties": {"work of separation": {"bar": "missed, with an error in a change of 1.18 J/m², against a bar of 0.45 and 1.44 for predicting no change", "least_change_taken_as_resolved": "1.45 J/m²"}, "contact potential": {"bar": "missed, with an error in a change of 0.41 eV, against a bar of 0.30 and 0.82 for predicting no change", "least_change_taken_as_resolved": "0.45 eV"}}}, "warnings": ["Nothing tests how far the two crystals would react in time, or whether this interface could be grown. Other faces, endings or oxygen contents can give very different values."], "substrate": {"formula": "MoB", "space_group": "I4_1/amd", "lattice_lengths_A": [3.115, 3.115, 16.951], "face": "(001)", "cells_in_the_ending": 1, "outer_planes_before_relaxing": "B, Mo at 0.7 Å, Mo at 2.5 Å", "on_the_relaxed_bare_face": "each element's outermost atom lies at a depth of 0.0 Å for B and 0.4 Å for Mo", "bare_work_function_eV": 4.65}, "film": {"formula": "WN", "space_group": "P-6m2", "lattice_lengths_A": [2.845, 2.845, 2.888], "face": "(10-10)", "cells_in_the_ending": 1, "outer_planes_before_relaxing": "N, W at 0.8 Å, N at 2.5 Å", "on_the_relaxed_bare_face": "each element's outermost atom lies at a depth of 0.0 Å for N and 0.7 Å for W", "note": "The lattice lengths are the unstrained crystal's, and the bare levels the strained film's.", "bare_work_function_eV": 5.01}, "fit": "5 cells of WN(10-10) on 4 of MoB(001), with [2-423] along [010], in 38.8 Å² and 98 atoms; the film is strained by −2.1% and −3.5% in the plane and +3.0% along its normal", "values": {"work_of_separation_J_per_m2": 1.68, "shortest_distance_across_A": 1.53, "contact_potential_eV": 0.36}, "standard_errors": {}, "definitions": {"work_of_separation_J_per_m2": "The energy to part the interface into two relaxed slabs, with the film still strained.", "shortest_distance_across_A": "The shortest distance between an atom of the substrate and one of the film.", "contact_potential_eV": "The film's work function less the substrate's, on the bare faces that join."}, "search": ["the learned potential PET-MAD, with D3's dispersion, relaxed 32 placings, and has a work of separation of 1.51 J/m² for this one", "MoB ends, before relaxing and in one cell of its face, in B, Mo at 0.7 Å, Mo at 2.5 Å", "WN ends, before relaxing and in one cell of its face, in N, W at 0.8 Å, N at 2.5 Å"], "other_endings": [], "bonding": "shortest distance across 1.53 Å (N–B, the film's atom first); contacts within 1.17 times their covalent radii and 0.7 Å of both atoms' shortest: N–B 7.7 per nm² at 1.53–1.54 Å, W–B 2.6 per nm² at 2.05 Å, N–Mo 5.2 per nm² at 2.25–2.38 Å, W–Mo 5.2 per nm² at 3.02–3.16 Å", "structure": {"cell_A": [[6.23, 0.0, 0.0], [0.0, 6.23, 0.0], [0.0, 0.0, 38.4]], "symbols": "B Mo Mo B B Mo Mo B B Mo Mo B B Mo Mo B B Mo Mo B B Mo Mo B B Mo Mo B B Mo Mo B B Mo Mo B B Mo Mo B B Mo Mo B B Mo Mo B W N W N W N W N W N W N W N W N W N W N W N W N W N W N W N W N W N W N W N W N W N W N W N W N W N", "substrate_atoms": 48, "positions_from_the_learned_potential_A": [[1.56, 0.0, 7.37], [3.11, 1.56, 7.7], [1.56, 6.23, 9.6], [3.11, 1.56, 10.23], [1.56, 1.56, 11.3], [3.11, 3.12, 12.0], [1.56, 1.54, 13.76], [3.13, 3.11, 14.47], [6.22, 1.56, 15.5], [1.55, 3.07, 16.11], [0.02, 1.69, 18.22], [1.65, 3.13, 18.16], [1.56, 3.12, 7.37], [3.11, 4.67, 7.7], [1.56, 3.11, 9.6], [3.11, 4.67, 10.23], [1.56, 4.67, 11.3], [3.11, 0.0, 12.0], [1.56, 4.69, 13.79], [3.12, 0.0, 14.52], [6.22, 4.67, 15.5], [1.55, 0.02, 16.25], [6.21, 4.63, 17.9], [1.44, 6.18, 18.65], [4.67, 0.0, 7.37], [6.23, 1.56, 7.7], [4.67, 6.23, 9.6], [6.23, 1.56, 10.23], [4.67, 1.56, 11.3], [6.23, 3.12, 12.0], [4.67, 1.55, 13.79], [6.2, 3.11, 14.46], [3.12, 1.55, 15.51], [4.66, 3.1, 16.26], [3.13, 1.43, 18.13], [4.59, 3.23, 18.8], [4.67, 3.12, 7.37], [6.23, 4.67, 7.7], [4.67, 3.11, 9.6], [6.23, 4.67, 10.23], [4.67, 4.67, 11.3], [6.23, 0.0, 12.0], [4.67, 4.68, 13.81], [0.0, 0.0, 14.5], [3.12, 4.68, 15.53], [4.71, 0.03, 16.28], [3.12, 4.8, 18.0], [4.79, 6.13, 18.83], [2.31, 3.07, 31.03], [2.93, 1.2, 30.27], [3.56, 2.45, 28.6], [4.18, 0.58, 27.72], [2.31, 3.07, 26.06], [2.93, 1.2, 25.19], [3.56, 2.46, 23.54], [4.19, 0.61, 22.75], [2.28, 3.22, 20.12], [2.95, 1.23, 20.31], [1.06, 0.58, 31.03], [1.69, 4.94, 30.27], [2.31, 6.19, 28.6], [2.93, 4.31, 27.72], [1.06, 0.58, 26.06], [1.68, 4.93, 25.19], [2.32, 6.17, 23.54], [2.96, 4.36, 22.67], [1.05, 0.63, 21.05], [1.54, 5.26, 19.89], [6.05, 4.31, 31.03], [0.44, 2.44, 30.27], [1.07, 3.7, 28.6], [1.69, 1.82, 27.72], [6.05, 4.31, 26.06], [0.44, 2.44, 25.19], [1.08, 3.68, 23.51], [1.67, 1.77, 22.76], [6.16, 4.32, 20.98], [0.36, 2.35, 20.3], [4.8, 1.82, 31.03], [5.43, 6.18, 30.27], [6.05, 1.2, 28.6], [0.44, 5.56, 27.72], [4.8, 1.82, 26.06], [5.42, 6.18, 25.19], [6.05, 1.19, 23.56], [0.44, 5.52, 22.67], [4.78, 1.8, 21.1], [5.29, 6.14, 20.28], [3.56, 5.56, 31.03], [4.18, 3.69, 30.27], [4.81, 4.94, 28.6], [5.43, 3.07, 27.72], [3.56, 5.56, 26.06], [4.18, 3.69, 25.19], [4.8, 4.94, 23.52], [5.43, 3.06, 22.72], [3.45, 5.46, 20.91], [4.36, 3.62, 20.27]], "relaxed_positions_A": [[1.56, 0.0, 7.37], [3.11, 1.56, 7.7], [1.56, 6.23, 9.6], [3.11, 1.56, 10.23], [1.56, 1.56, 11.3], [3.11, 3.12, 12.0], [1.55, 1.54, 13.77], [3.13, 3.11, 14.48], [6.23, 1.56, 15.53], [1.56, 3.09, 16.15], [-0.03, 1.64, 18.16], [1.62, 3.14, 18.23], [1.56, 3.12, 7.37], [3.11, 4.67, 7.7], [1.56, 3.11, 9.6], [3.11, 4.67, 10.23], [1.56, 4.67, 11.3], [3.11, 0.0, 12.0], [1.55, 4.69, 13.78], [3.12, 0.0, 14.52], [6.22, 4.67, 15.53], [1.57, 0.01, 16.26], [6.2, 4.64, 17.98], [1.45, 6.17, 18.65], [4.67, 0.0, 7.37], [6.23, 1.56, 7.7], [4.67, 6.23, 9.6], [6.23, 1.56, 10.23], [4.67, 1.56, 11.3], [6.23, 3.12, 12.0], [4.68, 1.55, 13.79], [6.21, 3.12, 14.49], [3.11, 1.55, 15.52], [4.66, 3.1, 16.25], [3.13, 1.45, 18.2], [4.62, 3.24, 18.9], [4.67, 3.12, 7.37], [6.23, 4.67, 7.7], [4.67, 3.11, 9.6], [6.23, 4.67, 10.23], [4.67, 4.67, 11.3], [6.23, 0.0, 12.0], [4.67, 4.68, 13.8], [0.01, 0.0, 14.52], [3.12, 4.68, 15.52], [4.68, 0.05, 16.27], [3.16, 4.71, 17.97], [4.82, 6.14, 18.96], [2.28, 3.14, 31.16], [2.9, 1.27, 30.4], [3.53, 2.52, 28.73], [4.15, 0.65, 27.85], [2.28, 3.14, 26.19], [2.9, 1.27, 25.32], [3.52, 2.54, 23.67], [4.17, 0.7, 22.9], [2.16, 3.25, 20.21], [2.87, 1.28, 20.42], [1.03, 0.65, 31.16], [1.66, 5.01, 30.4], [2.28, 6.26, 28.73], [2.9, 4.39, 27.85], [1.03, 0.65, 26.19], [1.65, 5.01, 25.32], [2.27, 6.25, 23.68], [2.93, 4.44, 22.78], [1.0, 0.65, 21.28], [1.37, 5.36, 19.95], [6.02, 4.39, 31.16], [0.41, 2.52, 30.4], [1.04, 3.77, 28.73], [1.66, 1.9, 27.85], [6.02, 4.39, 26.19], [0.41, 2.52, 25.32], [1.05, 3.76, 23.63], [1.64, 1.87, 22.88], [6.07, 4.35, 21.12], [0.31, 2.32, 20.42], [4.77, 1.9, 31.16], [5.39, 6.26, 30.4], [6.02, 1.28, 28.73], [0.41, 5.64, 27.85], [4.77, 1.9, 26.19], [5.39, 6.25, 25.32], [6.03, 1.26, 23.7], [0.38, 5.59, 22.82], [4.72, 1.8, 21.22], [5.15, 6.13, 20.44], [3.53, 5.63, 31.16], [4.15, 3.76, 30.4], [4.77, 5.02, 28.73], [5.39, 3.14, 27.85], [3.52, 5.63, 26.19], [4.14, 3.76, 25.32], [4.77, 5.0, 23.66], [5.39, 3.12, 22.82], [3.27, 5.43, 20.9], [4.28, 3.58, 20.37]], "largest_force_eV_per_A": 0.069}, "run_times": ["structure search with the learned potential PET-MAD and D3 (98 atoms): 147 s on 16 vCPUs (AMD EPYC).", "r²SCAN+rVV10 relaxation of a slab in our DFT code, 3 runs (48 to 98 atoms): 94 to 1,231 s each on 16 vCPUs (AMD EPYC, Intel Xeon).", "r²SCAN+rVV10 single point of a slab in our DFT code, 3 runs (48 to 98 atoms): 29 to 159 s each on 16 vCPUs (AMD EPYC, Intel Xeon)."]}